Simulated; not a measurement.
{"formula": "KTlIn2Te4", "space_group": "I422", "property": "refractive index and optical absorption", "method": {"name": "r²SCAN with spin–orbit coupling, by independent particles, with the shift that would give HSE06's gap without the coupling, and without excitons, local fields or phonons", "program": "dft", "known_error": "In our tests it missed 15 measured gaps of compounds of Tl, Pb or Bi by 0.4 eV on average, mostly too low, and eight refractive indices were 4% too high."}, "notes": ["Each transition is smeared by 0.1 eV, which limits how well an onset is placed.", "The remaining notes are on the crystal's structure and ground state.", "The gap in r²SCAN+rVV10 is typically 20 to 30% too narrow, by our tests.", "With spin–orbit coupling a gap in r²SCAN+rVV10 is usually too narrow, so it needn't be nearer the real one than the gap without."], "caution": "Some of these results are doubtful; see the notes after them.", "structure": {"cell": {"a": 8.533, "c": 7.273}, "sites": [["K", "2a", 0, 0, 0], ["Tl", "2b", 0, 0, 0.5], ["In", "4c", 0, 0.5, 0], ["Te", "8j", 0.3207, 0.8207, 0.25]], "relaxed_in": "r²SCAN+rVV10", "starting_structure": "a calculated one from the Open Quantum Materials Database"}, "values": {"refractive_index_at_long_wavelengths": 3.04, "electronic_permittivity": 9.21, "refractive_index_at_589_nm": 3.82, "refractive_index_at_589_nm_by_polarisation": {"across c": 3.71, "along c": 4.04}, "birefringence_at_long_wavelengths": 0.225, "birefringence_at_589_nm": 0.332, "abbe_number": null, "onset_of_direct_absorption_at_1_per_μm_eV": 1.83, "onset_above_band_gap_eV": 0.17, "onset_of_direct_absorption_at_10_per_μm_eV": 2.28, "direct_absorption_at_589_nm_per_μm": 3.9, "efficiency_of_an_ideal_solar_cell_0.5_μm_thick_by_direct_absorption_percent": 23.7}, "ground_state": {"method": "r²SCAN+rVV10", "program": "dft", "energy_above_hull_meV_per_atom": 0, "magnetic_order": "none"}, "notes_on_the_results": {"notes": ["Every transition is moved up by 0.33 eV, which without the coupling would make the least direct gap 2.02 eV, as in HSE06. The coupling narrows r²SCAN's least direct gap by 0.28 eV, to 1.41 eV, which the shift makes 1.75 eV. It narrows r²SCAN's band gap by 0.20 eV, and the same change turns the 1.86 eV in HSE06 into 1.66 eV.", "The absorption at 589 nm is rough: near that height above the edge, a sum on this k-mesh without the coupling is up to 20% off the converged absorption. The absorption that is given below without the coupling is the converged one.", "Some polarisation reaches 1 per μm at 1.78 eV, and at 1.99 eV all of them do, a spread of 0.20 eV. By axis, it is first reached at 1.78 eV across c and 1.99 eV along c.", "Up to 9 eV, the mean ε₂, smoothed by 0.1 eV, has a peak of 15 at 3.5 eV.", "Light of 589 nm lies above the direct gap, so the index there is the real part of a complex one, which we haven't tested and which can change fast with the wavelength. The mean index rises by 0.4633 from 656 to 486 nm, for an Abbe number of 6.1, which doesn't count, since the crystal absorbs at or near those wavelengths.", "Sunlight (AM1.5G) offers 23.7 mA/cm² above the band gap of 1.66 eV, of which a film 500 nm thick on a mirror, with no reflection at its front, absorbs 19.0 by direct transitions. With only the radiative loss of a perfect absorber with that gap, a film's efficiency would be 23.7%.", "Without the coupling, by the same functional and shift, absorption would reach 1 per μm at 2.05 eV, which is 0.19 eV above its band gap of 1.86 eV; the spread between polarisations would be 0.26 eV; at 589 nm the absorption would be 1.7 per μm and the index 3.63; a film's efficiency would be 18.9%."]}, "run_times": {"this_property": ["r²SCAN single point, 2 runs (8 atoms): 7 s (32 k-points) and 16 s (144 k-points) on 4 vCPUs (Intel Xeon).", "r²SCAN single point with band energies, 3 runs (8 atoms, 32 k-points): from 15 s (bands at 38 k-points) to 31 s (bands at 46 k-points) on 4 vCPUs (Intel Xeon), summing to 69 s.", "HSE06 single point with band energies (8 atoms, 4×4×4 k-mesh, bands at 6 k-points): 25 s on 16 vCPUs (AMD EPYC).", "r²SCAN+SOC single point with band energies (8 atoms, 32 k-points, with a search for the band edges over many further k-points): 10 s on 16 vCPUs (AMD EPYC).", "r²SCAN+SOC single point with independent-particle optics (8 atoms, 5×5×5 k-mesh, 20×20×20 k-mesh for the optics, 204 bands): 10 min on 16 vCPUs (AMD EPYC).", "r²SCAN single point with independent-particle optics (8 atoms, 5×5×5 k-mesh, 20×20×20 k-mesh for the optics, 102 bands): 84 s on 16 vCPUs (AMD EPYC).", "r²SCAN single point with independent-particle optics (8 atoms, 4×4×4 k-mesh, 102 bands, k·p interpolation between the k-points): 70 s on 4 vCPUs (Intel Xeon).", "Together these used 3.5 vCPU-hours."]}}